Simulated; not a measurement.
{"title": "HF splitting its H–F bond, from starts over TiF₂ and O, on fluorinated rutile TiO₂(110), with 5.2 terminal F and 5.2 bridging F per nm², at site 2", "sort": "a cation's further halogenation", "process": "chemical etching, by neutral molecules or atoms in a vacuum, with no ions, light or solvent", "equation": "*TiF₂ + HF(g) → *TiF₂–F + H (on 1 O)", "notation": "A star marks an atom that is bound to the rest of the solid, a dot a dangling bond, and (g) one molecule or atom in the gas. A cation is written with every halogen that touches it, shared ones included, and without its other anions, so that isn't its valence.", "surface": "fluorinated rutile TiO₂(110), with 5.2 terminal F and 5.2 bridging F per nm².", "molecules": ["HF, hydrogen fluoride"], "series": [{"series": "A molecule parts over two of the surface's atoms (the proton's relay: none; the surface: fluorinated rutile TiO₂(110), with 5.2 terminal F and 5.2 bridging F per nm²; the site: 2; the cation's halogens: F₂; the atoms to which its halves are drawn: Ti and O)", "what_changes": "the etchant", "here": "HF"}, {"series": "A molecule parts over two of the surface's atoms (the etchant: HF; the surface: fluorinated rutile TiO₂(110), with 5.2 terminal F and 5.2 bridging F per nm²; the site: 2; the cation's halogens: F₂; the atoms to which its halves are drawn: Ti and O)", "what_changes": "the proton's relay", "here": "none"}, {"series": "A molecule parts over two of the surface's atoms (the etchant: HF; the proton's relay: none; the cation's halogens: F₂; the atoms to which its halves are drawn: a cation and O)", "what_changes": "the surface and its site", "here": "fluorinated rutile TiO₂(110), with 5.2 terminal F and 5.2 bridging F per nm²; site 2, Ti and O"}], "method": {"slab": "The slab was cut from the bulk crystal, with 3 trilayers, of which the lowest is held. Some of the top layer's O were each exchanged for two F, at places that were sought with the learned potential PET-MAD and ranked in r²SCAN+rVV10. Its back has split water, which stands in for the crystal below. For this record DFT relaxed all but the 54 held atoms of the slab's 132 (Ti₃₆H₁₂O₇₂F₁₂), in a periodic cell of 10.97 by 10.97 Å at 72° (1.15 nm²) that is 25 Å high.", "dft": "Plane-wave PAW DFT, with a cutoff of 570 eV (around which the plane waves fade out), a 2×2 mesh of k-points shifted from Γ by 0.5 and 0.5 of a step, Gaussian smearing of 0.01 eV and a dipole correction. Each gas is one molecule in a box, at the same cutoff. Structures were converged on r²SCAN+rVV10's own forces, to 0.03 eV/Å unless a doubt says otherwise, by our optimiser, in which a learned potential only chooses the next point. Each energy is then a single point with a search for lower electronic states, magnetic ones included. The values in HSE06-D3(BJ), rev-vdW-DF2, RPBE and ωB97M-V are such single points on r²SCAN+rVV10's structures, and not those methods' own minima or saddles. RPBE has no dispersion term, so can put a state that dispersion binds, as it does a large adsorbed molecule, far too high.", "search": "Paths were searched with the potential PET-MAD (PET-MAD-S 1.6, learned from r²SCAN without spin), with D3(BJ) added. From 4 choices of reacting atoms it relaxed 102 poses with the bonds half made, tried to climb from 8 of them to saddles, and drove the bonds from 10 other starts, and found 4 paths, repeats included. 2 of the lowest paths were then tried in DFT. The record gives one that runs downhill from the gas if there is one, and otherwise the lowest, preferring those without side reactions. Each saddle has a negative curvature in DFT, and was followed down on both sides. A lower path, or another reaction altogether, may exist. Any barrier between the gas and the path's start wasn't searched for in DFT. Beside those counts, a second search from 25 new starts, with another learned potential, offered DFT one further path. The path that is given came from it.", "zero_point_terms": "They are harmonic, from the vibrations of 11 atoms at and around the reacting bonds, with all the others held.", "warnings": "The optimiser's points go through the program's interface for dynamics, which can warn of a trajectory's energy whenever the search jumps to an unrelated structure. A real change of electronic state at a given structure shows against its single point, and is then listed as a doubt."}, "known_errors": ["This sort of step hasn't been checked against measurements. Where 17 saddles from the same search were set against experiments, mostly for small molecules on silicon and metals, r²SCAN+rVV10's energy from the gas was off by 0.38 eV on average (70% of their mean size), and too low in 16.", "In a random 44 steps with a whole barrier, a harder search from another seed moved that by a mean 0.04 eV (3%), and lowered no highest saddle by over 0.05 eV, but in two it found only a barrier 0.3 or 0.5 eV (5 or 48%) higher. Of eight with a partial or stray path, it lowered one by 1.05 eV (75% of those barriers' mean). Of 11 with no barrier, it gave a saddle in one. ", "Energies are electronic ones, extrapolated to no smearing, with no zero-point, thermal or entropy terms and no spin–orbit coupling. They hold for this slab and coverage, and the slab's size wasn't varied for this case."], "doubts": ["Some of these results are doubtful; see the notes after them."], "reacting_bonds": {"mechanism_searched": "The molecule's F goes to Ti. Its H is drawn towards O, but may end elsewhere.", "site_and_mechanism": "over two bonded atoms", "bonds_to_form": ["Ti103–F133"], "bonds_to_break": ["F133–H134"], "pairs_that_the_search_drew_together": ["O109–H134"], "bonds_free_to_break_or_stay": ["Ti103–O109"]}, "outcome": "One saddle was found on the path.", "values": [{"quantity": "barrier", "definition": "The energy of the saddle less that of the path's start.", "eV": {"r²SCAN+rVV10": 1.09, "HSE06-D3(BJ)": 1.22, "rev-vdW-DF2": 1.18, "RPBE": 1.57, "ωB97M-V": 1.27}, "agreement": "The slab's 4 methods with dispersion span 0.18 eV, or 17% of r²SCAN+rVV10's value.", "zero_point_term_to_add_eV": {"r²SCAN+rVV10": -0.04}}, {"quantity": "saddle's energy from the gas", "definition": "The energy of the saddle less that of the reactants apart. It's negative where the saddle lies below the gas's level.", "eV": {"r²SCAN+rVV10": 0.8, "HSE06-D3(BJ)": 0.98, "rev-vdW-DF2": 0.98, "RPBE": 1.62, "ωB97M-V": 1.02}, "agreement": "The slab's 4 methods with dispersion agree on the sign, and span 0.22 eV, or 27% of r²SCAN+rVV10's value. RPBE, without dispersion, has the same sign as r²SCAN+rVV10.", "zero_point_term_to_add_eV": {"r²SCAN+rVV10": 0.03}}, {"quantity": "reverse barrier", "definition": "The energy of the saddle less that of the path's end.", "eV": {"r²SCAN+rVV10": 0.37, "HSE06-D3(BJ)": 0.36, "rev-vdW-DF2": 0.38, "RPBE": 0.55, "ωB97M-V": 0.47}, "agreement": "The slab's 4 methods with dispersion span 0.11 eV, or 30% of r²SCAN+rVV10's value.", "zero_point_term_to_add_eV": {"r²SCAN+rVV10": -0.12}}, {"quantity": "largest rise", "definition": "Each method's own largest rise from one state to a later one, between the reactants and the products, among the states that it calculated. In r²SCAN+rVV10 it's from the path's start to the saddle.", "eV": {"r²SCAN+rVV10": 1.09, "HSE06-D3(BJ)": 1.22, "rev-vdW-DF2": 1.18, "RPBE": 1.62, "ωB97M-V": 1.27}, "agreement": "The slab's 4 methods with dispersion span 0.18 eV, or 17% of r²SCAN+rVV10's value.", "zero_point_term_to_add_eV": {"r²SCAN+rVV10": -0.04}}, {"quantity": "adsorption energy", "definition": "The energy of the path's start less that of the reactants apart. It's negative where the gas binds, before it reacts. Only places near the reacting sites were searched.", "eV": {"r²SCAN+rVV10": -0.3, "HSE06-D3(BJ)": -0.24, "rev-vdW-DF2": -0.2, "RPBE": 0.05, "ωB97M-V": -0.25}, "agreement": "The slab's 4 methods with dispersion agree on the sign, and span 0.10 eV, or 33% of r²SCAN+rVV10's value. RPBE, without dispersion, has the opposite sign to r²SCAN+rVV10.", "zero_point_term_to_add_eV": {"r²SCAN+rVV10": 0.06}}, {"quantity": "reaction energy", "definition": "The energy of the path's end less that of the reactants apart. It's negative where the step releases energy. The product is the minimum in which this path ends, and may not be the lowest.", "eV": {"r²SCAN+rVV10": 0.43, "HSE06-D3(BJ)": 0.63, "rev-vdW-DF2": 0.6, "RPBE": 1.07, "ωB97M-V": 0.55}, "agreement": "The slab's 4 methods with dispersion agree on the sign, and span 0.20 eV, or 47% of r²SCAN+rVV10's value. RPBE, without dispersion, has the same sign as r²SCAN+rVV10.", "zero_point_term_to_add_eV": {"r²SCAN+rVV10": 0.14}}, {"quantity": "reaction energy to the lowest product found", "definition": "The energy of the same bond's splitting, to the lowest product of a separate search over sites and conformers, which a learned potential proposed and DFT relaxed. No path to that product was calculated. This case's series take this value. Its route or site: over two bonded atoms. In it O92 is bonded to H134, Ti107 and Ti62; Ti103 is bonded to F133, F127, F130, F126, F122 and O109; F133 is bonded to Ti103; H134 is bonded to O92. The lowest product also has Ti103–F127 and Ti103–F130 formed, and O92–Ti103, O94–Ti103 and Ti103–O116 parted, which its energy includes. In the lowest product H134 lies 2.8 Å under Ti103, where it may not get directly from the gas.", "eV": {"r²SCAN+rVV10": -1.06, "HSE06-D3(BJ)": -0.82, "rev-vdW-DF2": -1.06, "RPBE": -1.22, "ωB97M-V": -1.05}, "agreement": "The slab's 4 methods with dispersion agree on the sign, and span 0.24 eV, or 23% of r²SCAN+rVV10's value. RPBE, without dispersion, has the same sign as r²SCAN+rVV10."}], "rate_constants": {"about": "log₁₀ of rates in s⁻¹ over one saddle at one site, by harmonic transition-state theory. Each takes its method's energies, and r²SCAN+rVV10's quantum vibrations of the atoms that the zero-point terms cover, with those under 50 cm⁻¹ raised to that. The spread is that of the methods with dispersion. It isn't the whole error, since tunnelling, other paths, anharmonic motion and the other atoms' entropy are left out. None is given where a barrier is too low for the theory, or from a molecule that the method binds by under 3kT. They haven't been checked against measurements, and aren't rates of growth or etching.", "tables": [{"of": "From the gas over the saddle. It's for a free site and an ideal gas at 1 Torr, and holds while adsorbed molecules mostly desorb again. None is given where they would mostly fill the site.", "rates": [{"celsius": 25, "log10_per_second": {"r²SCAN+rVV10": -11.2, "HSE06-D3(BJ)": -14.4, "rev-vdW-DF2": -14.3, "RPBE": -25.2, "ωB97M-V": -15.0}, "spread_in_decades": 3.8}, {"celsius": 250, "log10_per_second": {"r²SCAN+rVV10": -5.6, "HSE06-D3(BJ)": -7.4, "rev-vdW-DF2": -7.3, "RPBE": -13.5, "ωB97M-V": -7.7}, "spread_in_decades": 2.1}, {"celsius": 600, "log10_per_second": {"r²SCAN+rVV10": -2.5, "HSE06-D3(BJ)": -3.6, "rev-vdW-DF2": -3.6, "RPBE": -7.3, "ωB97M-V": -3.8}, "spread_in_decades": 1.3}]}, {"of": "From the path's start over the saddle. The molecule can desorb instead, so this doesn't rank gases by how readily they react.", "rates": [{"celsius": 25, "log10_per_second": {"r²SCAN+rVV10": -6.1, "HSE06-D3(BJ)": -8.3, "rev-vdW-DF2": -7.6, "RPBE": null, "ωB97M-V": -9.2}, "spread_in_decades": 3.1}, {"celsius": 250, "log10_per_second": {"r²SCAN+rVV10": 1.3, "HSE06-D3(BJ)": 0.0, "rev-vdW-DF2": 0.5, "RPBE": null, "ωB97M-V": -0.4}, "spread_in_decades": 1.7}, {"celsius": 600, "log10_per_second": {"r²SCAN+rVV10": 5.2, "HSE06-D3(BJ)": null, "rev-vdW-DF2": null, "RPBE": null, "ωB97M-V": null}}]}, {"of": "Backwards from the path's end over the saddle.", "rates": [{"celsius": 25, "log10_per_second": {"r²SCAN+rVV10": 8.0, "HSE06-D3(BJ)": 8.3, "rev-vdW-DF2": 7.9, "RPBE": 5.0, "ωB97M-V": 6.3}, "spread_in_decades": 2.0}, {"celsius": 250, "log10_per_second": {"r²SCAN+rVV10": 9.9, "HSE06-D3(BJ)": 10.0, "rev-vdW-DF2": 9.8, "RPBE": 8.2, "ωB97M-V": 8.9}, "spread_in_decades": 1.1}, {"celsius": 600, "log10_per_second": {"r²SCAN+rVV10": 10.9, "HSE06-D3(BJ)": 11.0, "rev-vdW-DF2": 10.9, "RPBE": 9.9, "ωB97M-V": 10.3}, "spread_in_decades": 0.7}]}]}, "states": {"about": "All of these are r²SCAN+rVV10's, unless a key names another method. An atom's number is its place in the cell, and a bonded neighbour is any atom within about 1.3 times the sum of the covalent radii, which at a saddle can be a mere contact. Energies count from the surface before the step, with any arriving gas far away. An imaginary wavenumber is from DFT's curvature along a direction that the optimiser's model gave, so its size is a lower limit. Stiff vibrations are the harmonic ones above 1300 cm⁻¹, of the atoms around the reacting bonds alone. A slab's gap and edges are those of the whole thin slab at its k-points, surface states and underside included, so they aren't the material's own. Those points omit Γ, so they can overstate even the slab's gap, and serve only to compare states. Where a molecule has no bound empty level, its LUMO is a state of its box. The dipole is the whole cell's, and is positive where its positive end is on top.", "in_order": [{"state": "the surface before the step", "is": "a minimum", "lengths_Å": {"Ti103–O109": 1.86}, "bonded_neighbours_Å": {"Ti103": "O109 1.86, O94 1.90, O92 1.90, O116 2.02, F122 1.97, F126 1.97", "O109": "Ti103 1.86, Ti97 2.02, Ti100 2.02"}, "bader_charges_e": {"Ti103": 2.41, "O109": -1.17}, "gap_eV": {"r²SCAN+rVV10": 2.2, "HSE06-D3(BJ)": 3.37}, "band_edges_from_the_vacuum_eV": {"r²SCAN+rVV10": {"highest_filled": -9.13, "lowest_empty": -6.92}, "HSE06-D3(BJ)": {"highest_filled": -9.97, "lowest_empty": -6.6}}, "dipole_e_Å": -1.5}, {"state": "the arriving gas", "is": "a molecule of HF", "lengths_Å": {"F133–H134": 0.92}, "stiff_vibrations_per_cm": [4095], "bonded_neighbours_Å": {"F133": "H134 0.92", "H134": "F133 0.92"}, "bader_charges_e": {"F133": -0.72, "H134": 0.72}, "homo_lumo_gap_eV": {"r²SCAN+rVV10": 9.73, "HSE06-D3(BJ)": 10.74}}, {"state": "the path's start", "is": "a minimum", "energy_eV": -0.3, "lengths_Å": {"Ti103–F133": 3.35, "F133–H134": 0.93, "O109–H134": 2.94, "Ti103–O109": 1.84}, "stiff_vibrations_per_cm": [3885], "bonded_neighbours_Å": {"Ti103": "O109 1.84, O92 1.92, O94 1.92, O116 2.04, F126 1.96, F122 1.96", "O109": "Ti103 1.84, Ti100 2.01, Ti97 2.04", "F133": "H134 0.93", "H134": "F133 0.93"}, "bader_charges_e": {"Ti103": 2.41, "O109": -1.16, "F133": -0.74, "H134": 0.74, "sum over the atoms from the gas": -0.01}, "gap_eV": {"r²SCAN+rVV10": 2.21, "HSE06-D3(BJ)": 3.38}, "dipole_e_Å": -1.62}, {"state": "the saddle", "is": "a saddle", "energy_eV": 0.8, "lengths_Å": {"Ti103–F133": 2.01, "F133–H134": 1.21, "O109–H134": 1.15, "Ti103–O109": 2.11}, "angles_deg": {"H134–F133–Ti103": 77, "O109–Ti103–F133": 66}, "imaginary_wavenumber_per_cm": 549, "stiff_vibrations_per_cm": [1677], "bonded_neighbours_Å": {"Ti103": "O116 1.83, O92 2.05, O94 2.05, O109 2.11, F122 1.98, F126 1.98, F133 2.01, H134 2.10", "O109": "H134 1.15, Ti100 2.02, Ti97 2.02, Ti103 2.11", "F133": "H134 1.21, Ti103 2.01", "H134": "O109 1.15, F133 1.21, Ti103 2.10"}, "bader_charges_e": {"Ti103": 2.41, "O109": -1.27, "F133": -0.65, "H134": 0.67, "sum over the atoms from the gas": 0.02}, "gap_eV": {"r²SCAN+rVV10": 2.25, "HSE06-D3(BJ)": 3.42}, "dipole_e_Å": -1.57}, {"state": "the path's end", "is": "a minimum", "energy_eV": 0.43, "lengths_Å": {"Ti103–F133": 1.75, "F133–H134": 3.06, "O109–H134": 0.98, "Ti103–O109": 2.09}, "stiff_vibrations_per_cm": [3486], "bonded_neighbours_Å": {"Ti103": "F133 1.75, F126 1.96, F122 1.96, O116 1.83, O109 2.09, O94 2.36, O92 2.36", "O109": "H134 0.98, Ti103 2.09, Ti100 2.19, Ti97 2.19", "F133": "Ti103 1.75", "H134": "O109 0.98"}, "bader_charges_e": {"Ti103": 2.4, "O109": -1.27, "F133": -0.52, "H134": 0.63, "sum over the atoms from the gas": 0.11}, "gap_eV": {"r²SCAN+rVV10": 2.27, "HSE06-D3(BJ)": 3.44}, "dipole_e_Å": -1.51, "other_bonds_since_the_reactants": "O92–Ti103 and O94–Ti103 parted"}]}, "structures": {"about": "Positions in Å of the reacting groups and the atoms that hold them, with the vacuum along +z. The minima and saddles are r²SCAN+rVV10's. The slab is periodic in its plane, so two bonded atoms may be printed a cell apart.", "the path's start": "O92 9.10 2.60 13.53; O94 11.45 4.32 13.53; Ti97 11.04 -0.10 14.85; Ti100 13.42 1.67 14.90; Ti103 10.33 3.39 14.77; O109 11.42 1.91 14.80; O116 9.12 5.03 14.81; F122 9.04 2.60 16.01; F126 11.47 4.38 16.02; F133 10.99 2.38 17.90; H134 11.11 1.48 17.70", "the saddle": "O92 9.19 2.62 13.59; O94 11.41 4.24 13.59; Ti97 11.06 -0.14 14.84; Ti100 13.47 1.63 14.85; Ti103 10.22 3.54 15.11; O109 11.46 1.84 14.95; O116 9.14 5.01 14.87; F122 8.70 2.64 16.01; F126 11.54 4.71 16.01; F133 10.78 2.76 16.88; H134 11.32 2.03 16.08", "the path's end": "O92 9.14 2.59 13.57; O94 11.45 4.28 13.57; Ti97 10.93 -0.14 14.81; Ti100 13.51 1.75 14.81; Ti103 10.13 3.66 15.43; O109 11.36 1.98 15.18; O116 9.13 5.03 14.74; F122 8.90 2.29 16.08; F126 11.81 4.42 16.08; F133 9.79 4.13 17.07; H134 11.51 1.78 16.14"}, "notes_on_the_results": {"doubts": ["Binding on this face swings with the number of layers. On the bare slab, split water is bound about 0.1 eV (8%) more strongly than the mean for six and seven layers, and NH₃ within 2% of it. The slab's highest filled level lies in its lower half, about 0.3 eV inside the upper half's gap. The slab's lowest empty level lies in its lower half, about 0.2 eV inside the upper half's gap. This is the ordered form. One in which a few F have changed places with in-plane O is lower by about 0.01 eV for each F."]}, "run_times": ["search for the step's paths with the learned potential PET-MAD and D3(BJ) (134 atoms): 4,933 s on 16 vCPUs (AMD EPYC).", "starts for a second search with the learned potential PET-MAD and D3(BJ) (134 atoms): 326 s on 8 vCPUs (Intel Xeon).", "searches for saddles and their ends with a learned potential, and not DFT (134 atoms): 85 s on one shared H100.", "single points on a second search's paths with the learned potential PET-MAD and D3(BJ) (134 atoms): 134 s on 4 vCPUs (AMD EPYC).", "r²SCAN+rVV10 relaxation, with the learned potential PET-MAD choosing the steps, 5 runs (132 to 134 atoms): 116 to 345 s each on 16 vCPUs (AMD EPYC, Intel Xeon, Intel Xeon 6975P-C).", "r²SCAN+rVV10 single point, with a search for lower electronic states, 8 runs (132 to 134 atoms): 224 to 545 s each on 16 vCPUs (AMD EPYC, Intel Xeon).", "r²SCAN+rVV10 relaxation of a molecule in the DFT code, with the learned potential PET-MAD choosing the steps (2 atoms): 11 s on 8 vCPUs (AMD EPYC).", "r²SCAN+rVV10 single point of a molecule in the DFT code, with a search for lower electronic states (2 atoms): 17 s on 8 vCPUs (AMD EPYC).", "r²SCAN+rVV10 search for saddles and their ends in the DFT code, with the learned potential PET-MAD choosing the steps (134 atoms): 1,030 s on 16 vCPUs (AMD EPYC).", "search for the lowest product with the learned potential PET-MAD and D3(BJ) (134 atoms): 822 s on 16 vCPUs (AMD EPYC).", "rev-vdW-DF2 single point, with a search for lower electronic states, 2 runs (132 to 134 atoms): 132 s each on 16 vCPUs (AMD EPYC, Intel Xeon).", "RPBE single point, with a search for lower electronic states, 2 runs (132 to 134 atoms): 174 to 182 s each on 16 vCPUs (Intel Xeon).", "HSE06-D3(BJ) single point, with a search for lower electronic states, 2 runs (132 to 134 atoms): 1,357 to 2,433 s each on 16 vCPUs (Intel Xeon).", "a run of the DFT code that needed more memory, 3 runs (132 to 134 atoms): 1,551 to 10,485 s each on 16 vCPUs (AMD EPYC 9R45, Intel Xeon, Intel Xeon 6975P-C).", "ωB97M-V single point, with a search for lower electronic states, 2 runs (132 to 134 atoms): 81 to 84 s each on one H100.", "rev-vdW-DF2 single point of a molecule in the DFT code, with a search for lower electronic states (2 atoms): 9 s on 8 vCPUs (AMD EPYC).", "RPBE single point of a molecule in the DFT code, with a search for lower electronic states (2 atoms): 6 s on 8 vCPUs (AMD EPYC).", "HSE06-D3(BJ) single point of a molecule in the DFT code, with a search for lower electronic states (2 atoms): 12 s on 8 vCPUs (AMD EPYC).", "ωB97M-V single point of a molecule in the DFT code, with a search for lower electronic states (2 atoms): 30 s on 8 vCPUs (AMD EPYC).", "rev-vdW-DF2 single points on 3 structures in the DFT code, with a search for lower electronic states (134 atoms): 463 s on 16 vCPUs (AMD EPYC).", "RPBE single points on 3 structures in the DFT code, with a search for lower electronic states (134 atoms): 629 s on 16 vCPUs (Intel Xeon).", "HSE06-D3(BJ) single points on 3 structures in the DFT code, with a search for lower electronic states (134 atoms): 10,710 s on 16 vCPUs (Intel Xeon Platinum 8259CL).", "ωB97M-V single points on 3 structures in the DFT code, with a search for lower electronic states (134 atoms): 263 s on one H100.", "r²SCAN+rVV10 force constants by finite differences in the DFT code, 4 runs (132 to 134 atoms): 1,265 to 1,805 s each on 16 vCPUs (AMD EPYC, Intel Xeon).", "r²SCAN+rVV10 force constants by finite differences in the DFT code (2 atoms): 25 s on 8 vCPUs (AMD EPYC)."]}